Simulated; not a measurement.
{"formula": "MgCdO2", "space_group": "R-3m", "property": "point defect", "of": {"defect": "Mg vacancy"}, "method": {"name": "HSE06 supercell at one k-point, with the atoms held where r²SCAN left them after a search in PBEsol, and corrected for its size", "program": "VASP 6.6.1, with our DFT code for the band gap and the permittivities, and pydefect 0.10.1 for the correction", "known_error": "This sort of defect wasn't checked systematically, but donors' levels deeper than 0.1 eV were 0.3 eV from measured ones on average, and anion vacancies' 0.5 eV; it binds localised holes less deeply than our study in r²SCAN, by up to 2 eV in the widest gaps."}, "notes": ["Charges from +4 to −2 were calculated, in a supercell of 72 atoms whose images lie 9.5 Å apart. There, at one mean-value k-point, away from Γ, VASP relaxed 31 defect structures with PBEsol, and then, with r²SCAN, the best at each charge that the defect held. A relaxation stops, often at its first step in the second functional, once it is predicted to gain under 4 meV more in the first or 8 meV in the second, and that gain is counted. One that runs out of steps may have up to 50 meV left. The size correction (after Kumagai and Oba) uses a static permittivity of 13.5 to 14.9 by axis.", "At a charge of 0 or above, the vacancy's holes can bond the anions around it in many ways. So further starting structures brought those anions together, or moved one towards the empty site. The most promising new structures, if any, were also relaxed in r²SCAN, and count where it finds them clearly lower. A still lower one isn't ruled out.", "Only the nearest neighbours are listed, so longer bonds may be left out.", "The remaining notes are on the crystal's structure and ground state.", "The gap of an oxide of Zn, Cd, In or tetravalent Sn in r²SCAN is often half the real one."], "caution": "Some of these results are doubtful; see the notes after them.", "structure": {"cell": {"a": 3.139, "c": 15.717}, "sites": [["Mg", "3a", 0, 0, 0], ["Cd", "3b", 0, 0, 0.5], ["O", "6c", 0, 0, 0.2604]], "relaxed_in": "r²SCAN", "starting_structure": "a calculated one from the Open Quantum Materials Database"}, "values": {"host_band_gap_eV": 2.93, "stable_charges": [2, -1, -2], "transition_levels": [{"charges": "+2/-1", "above_valence_band_eV": 0.7, "below_conduction_band_eV": 2.23}, {"charges": "-1/-2", "above_valence_band_eV": 0.8, "below_conduction_band_eV": 2.13}]}, "ground_state": {"method": "r²SCAN", "program": "our DFT code", "energy_above_hull_meV_per_atom": 59, "magnetic_order": "none"}, "notes_on_the_results": {"notes": ["VASP then ran HSE06 on four of the defect's structures and on the perfect cell, with the atoms held. Those are the states that were stable in r²SCAN or might become so, and the hybrid hasn't tested any other charge. The valence-band top is the perfect cell's highest level, moved by r²SCAN's step from its k-point to the true top, and the gap of 2.9 eV is HSE06's by our DFT code.", "As the Fermi level rises through the gap, the defect's charge goes from +2 to −1, then −2. (+2/−1) lies 0.70 eV above the valence-band top and 2.23 eV below the conduction-band bottom. It takes more than one electron at once (negative U), and there the charge +1 lies at most 1.40 eV higher (as −1 with free holes) and 0 lies 0.30 eV higher. (−1/−2) lies 0.80 eV above the valence-band top and 2.13 eV below the conduction-band bottom.", "Counting from the valence-band top, the study from r²SCAN's energies, in the same gap, has (+2/−1) unsettled at 0.56 eV; (−1/−2) at 1.10 eV. That study's energy at a charge of −1 isn't plain r²SCAN's, whose self-interaction tends to spread a carrier. The trapped hole's energy is taken from its orbital, as calculated in the same structure without that carrier.", "At a charge of −2, its 6 nearest O (at first 2.14 Å away) move about 0.2 Å outwards. At a charge of −1, with one unpaired electron and 53% of the atoms' spin on one O, its 6 nearest O (at first 2.14 Å away) move about 0.2 Å outwards. At a charge of +2, one O atom nearby moves 1.7 Å towards the site, and then has 2 O at 1.49 Å.", "At a charge of +2, HSE06 leaves a force of 1.4 eV/Å, net of any in the perfect cell, on an atom, so that state might gain up to some tenths of an eV by relaxing. With self-interaction taken out, the study in r²SCAN traps a hole 1.10 eV from the valence-band top, at a charge of −1. Methods can differ by half an eV or more on such a carrier, even on one structure.", "HSE06 often makes so wide a gap too narrow, by a few tenths of an eV or, in the widest, by over 2 eV, so levels may lie further from one edge or both than is given, and one just inside the true gap may be missed."]}, "run_times": {"this_property": ["Our DFT code, r²SCAN single point (4 atoms, 256 k-points): 2 s on 4 vCPUs (Intel Xeon 6975P-C).", "Our DFT code, HSE06 single point with band energies (4 atoms, 256 k-points, bands at 2 k-points): 16 s on 16 vCPUs (AMD EPYC).", "Our DFT code, r²SCAN single point with band energies (4 atoms, 500 k-points, bands at 4 k-points): 9 s on 4 vCPUs (Intel Xeon Platinum 8124M).", "Our DFT code, r²SCAN DFPT Γ-point phonons, permittivity and Born charges with their ground state (4 atoms, 432 k-points, further k-points of its own for the field's response): 20 s on 4 vCPUs (Intel Xeon 6975P-C).", "pydefect, finite-size charge corrections, 37 runs: 2 to 3 s each on 4 vCPUs, summing to 84 s.", "Its runs, timed or not, include those on the perfect crystal, and the semilocal search for the defect's structures."]}}